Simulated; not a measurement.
{"formula": "MnF2", "space_group": "Fm-3m", "property": "relaxed structure and formation energy", "method": {"name": "r²SCAN+U (U = 1.7 eV on Mn)", "program": "dft", "known_error": "On oxides and halides with a U in our tests, it missed measured formation enthalpies by 0.03 eV per atom and volumes by 1% on average. Its competing phases and elements may have used any of our builds. Put on one zero, their energies agreed within 0.13 meV per atom in nine of ten, but about one magnetic run in fifty ended in another state."}, "notes": ["A learned potential took the relaxation's first steps, and DFT finished it. No distortion of lower symmetry was looked for, except any that an order of spins or orbitals brings, so the crystal may be unstable against one.", "The hull is built from a list of measured and predicted phases of these elements, in the same method. Most of those were relaxed by a learned potential and then loosely by DFT, which in a few left the potential's cell as it was.", "The energies of the metals with a U, and of O₂, F₂ and Cl₂, each have a shift that is fitted to measured formation enthalpies.", "In our tests on fluorides of Cr and Co, the method favoured the metal's higher valence by about 0.2 eV per metal atom, which bears on the energy above the hull.", "The formation energy is relative to Mn's fitted energy and F₂'s fitted energy.", "Its gap is called direct or indirect in the zone of the magnetic cell, which is 4 times as large as the crystal's primitive cell and folds its bands.", "In our tests on five chlorides and bromides, the gap in r²SCAN with a U was up to 1.5 eV too narrow. We have tested no fluoride, whose gap may be several eV too narrow.", "r²SCAN+U can choose the wrong magnetic order, or give one to a crystal that really has none."], "caution": "Some of these results are doubtful; see the notes after them.", "structure": {"cell": {"a": 5.173}, "sites": [["Mn", "4a", 0, 0, 0], ["F", "8c", 0.25, 0.25, 0.25]], "relaxed_in": "r²SCAN+U (U = 1.7 eV on Mn)", "before_relaxation": {"source": "a calculated one from the Alexandria database", "space_group": "Fm-3m", "cell": {"a": 5.246}, "sites": [["Mn", "4a", 0, 0, 0], ["F", "8c", 0.25, 0.25, 0.25]]}}, "values": {"formation_energy_eV_per_atom": -2.926, "energy_above_hull_meV_per_atom": 27, "band_gap_eV": 4.11, "gap_is_direct": true, "least_direct_gap_eV": 4.11, "density_g_per_cm3": 4.46, "volume_Å3_per_atom": 11.54, "magnetic_order": "antiferromagnetic", "kind_of_order_is_decided_in_this_method": true, "net_moment_μB_per_formula_unit": 0.0, "dimensions_of_bonding": 3, "is_polar": false, "nearest_neighbours_Å": {"Mn–F": 2.24}, "neighbours": {"Mn": "8 F at 2.24 Å [MnF₈ cube]", "F": "4 Mn at 2.24 Å"}, "shortest_distances_of_other_pairs_Å": {"Mn–Mn": 3.66}, "lowest_mixture_of_other_formulas": [{"formula": "Mn7F16", "space_group": "R-3", "share_of_atoms": 0.958, "formation_energy_eV_per_atom": -2.863, "structure_is_from": "Alexandria"}, {"formula": "Mn", "share_of_atoms": 0.042}], "energy_above_that_mixture_meV_per_atom": -183}, "measured": ["Measured on MnF2 (phase not stated): band gap 9.9 eV (polymorph uncertain).", "Measured on MnF2 (rutile, P42/mnm): band gap 9.0 eV.", "Measured on MnF2 (P42/mnm): density 3.98 g/cm³ (given as specific gravity).", "Measured on MnF2 (rutile, P42/mnm): density 3.922 g/cm³ (298 K, pycnometry).", "Measured on MnF2 (rutile, P42/mnm): density 3.925 g/cm³ (X-ray lattice constants).", "Measured on MnF2 (P42/mnm): formation enthalpy -190 kcal/mol (298 K).", "Measured on MnF2 (P42/mnm): formation enthalpy -189 kcal/mol (single crystal, 298 K).", "Measured on MnF2 (P42/mnm): volume 13.10 Å³/atom (diffraction).", "Measured on MnF2 (P42/mnm): volume 13.11 Å³/atom (diffraction)."], "notes_on_the_results": {"notes": ["Through its 8 F, Mn shares edges with 12 Mn.", "The crystal lies 27 meV per atom above another structure of this formula, a measured one (COD 9007535) in space group P4_2/mnm. That structure has a formation energy of −2.953 eV per atom and 13.2 Å³ per atom, and is listed with 6 atoms in its primitive cell. On its own mesh of k-points, that structure's gap is 3.6 eV in r²SCAN+U (a full calculation may find another magnetic order, and a gap that differs by about 1 eV).", "The lowest calculated mixture of competing phases rests on the fitted energy of Mn, with which that metal's compounds are usually off by 0.1 eV for each of its atoms, and seldom by over 0.3. Alloys and other metal-rich compounds of Mn are left out in r²SCAN+U, and one of them might lower the mixture.", "Occupations of the d shells' natural orbitals, out of 1 for each spin, with U = 1.7 eV on Mn: Mn, majority 1.00 × 5 and minority 0.05 × 3, 0.02 × 2."]}, "run_times": {"relaxation_and_ground_state": ["The learned potential PET-OMat, first guess at the structure, which DFT may not use (3 atoms): 9 s on 4 vCPUs (AMD EPYC).", "r²SCAN+U single point, 12 runs (spin-polarised): from 4 s (3 atoms, 7×7×7 k-mesh, light settings) to 13 s (12 atoms, 432 k-points) on 4 vCPUs (AMD EPYC), summing to 75 s.", "r²SCAN+U relaxation (3 atoms, 6×6×6 k-mesh, spin-polarised, 5 steps): 7 s on 4 vCPUs (AMD EPYC).", "r²SCAN+U relaxation, 2 runs (spin-polarised, 4 steps): 8 s (6 atoms, 864 k-points) and 10 s (12 atoms, 432 k-points) on 16 vCPUs (AMD EPYC).", "r²SCAN+U single point with band energies (12 atoms, 432 k-points, bands at 55 k-points, spin-polarised): 10 s on 16 vCPUs (AMD EPYC).", "r²SCAN+U single point with band energies (12 atoms, 432 k-points, bands at 3 k-points, spin-polarised): 12 s on 4 vCPUs (AMD EPYC).", "Together these used 14 vCPU-minutes."]}}